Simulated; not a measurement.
{"formula": "Cu2P7", "space_group": "C2/m", "property": "point defect", "of": {"defect": "P vacancy", "site": ["P", "8j", 0.0192, 0.2538, 0.5781]}, "method": {"name": "HSE06 supercell at one k-point, with the atoms held where r²SCAN left them after a search in PBEsol, and corrected for its size", "program": "VASP 6.6.1, with our DFT code for the band gap and the permittivities, and pydefect 0.10.1 for the correction"}, "caution": "Some of these results are doubtful; see the notes after them.", "structure": {"cell": {"a": 12.646, "b": 7.243, "c": 14.646, "beta": 107.51}, "sites": [["Cu", "4i", 0.0337, 0, 0.3557], ["Cu", "4i", 0.1562, 0, 0.9669], ["Cu", "4i", 0.2813, 0, 0.5732], ["Cu", "4i", 0.3809, 0, 0.2061], ["P", "4i", 0.1042, 0, 0.796], ["P", "4i", 0.2233, 0, 0.4074], ["P", "4i", 0.3462, 0, 0.0442], ["P", "4i", 0.472, 0, 0.6445], ["P", "8j", 0.0192, 0.2538, 0.5781], ["P", "8j", 0.0924, 0.2646, 0.0181], ["P", "8j", 0.1195, 0.3425, 0.1692], ["P", "8j", 0.2017, 0.2422, 0.6225], ["P", "8j", 0.2053, 0.2346, 0.7758]], "relaxed_in": "r²SCAN", "starting_structure": "a calculated one from the Materials Project"}, "values": {"host_band_gap_eV": 1.29, "stable_charges": [1, 0, -1], "further_charges_may_be_stable": true, "transition_levels": [{"charges": "+1/0", "above_valence_band_eV": 0.49, "below_conduction_band_eV": 0.8}, {"charges": "0/-1", "above_valence_band_eV": 1.06, "below_conduction_band_eV": 0.23}]}, "ground_state": {"method": "r²SCAN", "program": "our DFT code", "energy_above_hull_meV_per_atom": 0, "magnetic_order": "none"}, "notes_on_the_results": {"notes": ["Charges from +3 to −3 were calculated, in a supercell of 108 atoms whose images lie 12.6 Å apart. There, at one mean-value k-point, away from Γ, VASP relaxed 24 defect structures with PBEsol, and then, with r²SCAN, the best at each charge that the defect held. A relaxation stops, often at its first step in the second functional, once it is predicted to gain under 4 meV more in the first or 8 meV in the second, and that gain is counted. One that runs out of steps may have up to 50 meV left. The size correction (after Kumagai and Oba) uses a static permittivity of 12.8 to 13.3 by axis. Of three sites it is on the one that is lowest at a charge of +1, by 0.91 and 1.22 eV in PBEsol. Its other charges were started only there, and on another site its levels may differ. Of the nine sites that P has, only three were calculated.", "VASP then ran HSE06 on four of the defect's structures and on the perfect cell, with the atoms held. Those are the states that were stable in r²SCAN or might become so, and the hybrid hasn't tested any other charge. The valence-band top is the perfect cell's highest level, moved by r²SCAN's step from its k-point to the true top, and the gap of 1.3 eV is HSE06's by our DFT code.", "As the Fermi level rises through the gap, the defect's charge seems to go from +1 to 0, then −1. (+1/0) lies 0.49 eV above the valence-band top and 0.80 eV below the conduction-band bottom. (0/−1) lies 1.06 eV above the valence-band top and 0.23 eV below the conduction-band bottom.", "Counting from the valence-band top, the study from r²SCAN's energies, in the same gap, has (+1/0) at 0.57 eV; (0/−1) at 1.14 eV. Not all of that study's levels are settled.", "At a charge of +1, one P atom nearby moves 1.9 Å, into the empty site (so that the vacancy is then on that atom's site), and then has 2 P at 2.19 Å and 1 Cu at 2.40 Å. At a charge of 0, with one unpaired electron and 57% of the atoms' spin on two P, one P atom nearby moves 2.0 Å, into the empty site (so that the vacancy is then on that atom's site), and then has 2 P at 2.18 Å and 1 Cu at 2.31 Å. At a charge of −1, one P atom nearby moves 2.0 Å, into the empty site (so that the vacancy is then on that atom's site), and then has 2 P at 2.18 Å and 1 Cu at 2.27 Å.", "At a charge of +1, 0 and −1 the vacancy has moved from the site that is named to a neighbouring one, which may be of another kind. Only the nearest neighbours are listed, so longer bonds may be left out.", "The study in r²SCAN has these doubts, which the hybrid hasn't tested. A separate search, for the crystal's doping limits, found this defect lower, with a formation energy at the valence-band top of 3.57 eV at a charge of −2 and 4.89 eV at −3, though perhaps on another site. So a stable charge or a level may be missing or wrong here.", "The remaining notes are on the crystal's structure and ground state.", "At its size, the gap in r²SCAN is typically 20 to 40% too narrow, by our tests, and can be under half the real one."], "on_the_method": {"known_error": "This sort of defect wasn't checked systematically, but donors' levels deeper than 0.1 eV were 0.3 eV from measured ones on average, and anion vacancies' 0.5 eV."}}, "run_times": {"this_property": ["Our DFT code, r²SCAN single point (36 atoms, 15 k-points): 27 s on 4 vCPUs (Intel Xeon Platinum 8223CL).", "Our DFT code, HSE06 single point with band energies (36 atoms, 30 k-points, bands at 1 k-point): 8.2 min on 32 vCPUs (Intel Xeon).", "Our DFT code, r²SCAN single point with band energies (36 atoms, 32 k-points, bands at 4 k-points): 19 s on 4 vCPUs (AMD EPYC 9R45).", "Our DFT code, r²SCAN DFPT Γ-point phonons, permittivity and Born charges with their ground state (36 atoms, 64 k-points, further k-points of its own for the field's response): 10 min on 16 vCPUs (Intel Xeon 6975P-C).", "pydefect, finite-size charge corrections, 28 runs: 2 to 4 s each on 4 vCPUs, summing to 89 s.", "Its runs, timed or not, include those on the perfect crystal, and the semilocal search for the defect's structures."]}}